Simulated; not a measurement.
{"formula": "Sc2ZrTiN4", "space_group": "P2/m", "property": "electric field gradients and quadrupole couplings", "method": {"name": "r²SCAN", "program": "dft", "known_error": "In our tests on 74 crystals, 83 quadrupole couplings of various elements lay typically 10% from the measured ones, and within 25% four times in five, though small ones can be far off."}, "notes": ["The gradients are for atoms at rest. Vzz is the tensor's principal value of largest size. A coupling is the size of eQVzz/h, for the isotope's tabulated quadrupole moment Q (Stone, IAEA, INDC(NDS)-0833, 2021). A site's number counts its element's sites in the structure's order."], "caution": "Some of these results are doubtful; see the notes after them.", "structure": {"cell": {"a": 5.439, "b": 3.148, "c": 5.47, "beta": 109.37}, "sites": [["Sc", "1a", 0, 0, 0], ["Sc", "1e", 0.5, 0.5, 0], ["Zr", "1f", 0, 0.5, 0.5], ["Ti", "1g", 0.5, 0, 0.5], ["N", "2m", 0.2551, 0, 0.7464], ["N", "2n", 0.2591, 0.5, 0.2584]], "relaxed_in": "r²SCAN", "starting_structure": "a calculated one from the Alexandria database"}, "values": {"sites": {"Sc1": {"Vzz_1e21_V_per_m2": -0.16, "asymmetry": 0.36, "Vzz_axis": "at 44° to its shortest bond (to N)", "isotope": "45Sc", "quadrupole_coupling_size_MHz": 0.868, "highest_NQR_line_MHz": 0.184}, "Sc2": {"Vzz_1e21_V_per_m2": 0.27, "asymmetry": 0.26, "Vzz_axis": "at 52° to its shortest bond (to N)", "isotope": "45Sc", "quadrupole_coupling_size_MHz": 1.44, "highest_NQR_line_MHz": 0.306}, "Zr": {"Vzz_1e21_V_per_m2": 0.4, "asymmetry": 0.97, "isotope": "91Zr", "quadrupole_coupling_size_MHz": 1.72, "highest_NQR_line_MHz": 0.457}, "Ti": {"Vzz_1e21_V_per_m2": -0.61, "asymmetry": 0.63, "isotope": "49Ti", "quadrupole_coupling_size_MHz": 3.61, "highest_NQR_line_MHz": 0.742}, "N1": {"Vzz_1e21_V_per_m2": 0.98, "asymmetry": 0.08, "isotope": "14N", "quadrupole_coupling_size_MHz": 0.485, "highest_NQR_line_MHz": 0.373}, "N2": {"Vzz_1e21_V_per_m2": -1.04, "asymmetry": 0.11, "isotope": "14N", "quadrupole_coupling_size_MHz": 0.515, "highest_NQR_line_MHz": 0.401}}}, "ground_state": {"method": "r²SCAN", "program": "dft", "energy_above_hull_meV_per_atom": 35, "magnetic_order": "none"}, "notes_on_the_results": {"notes": ["At Zr, Ti, N1 and N2, a coarser mesh of k-points may change the gradient by up to a quarter, or by 0.04 × 10²¹ V/m² where it is small.", "Where the asymmetry is near 1, Vzz's sign and axis say little."]}, "run_times": {"this_property": ["r²SCAN single point with electric field gradients, 2 runs (8 atoms): 17 s (4,290 k-points) and 21 s (2,000 k-points) on 16 vCPUs."]}}